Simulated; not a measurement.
{"formula": "Mg2PdO4", "space_group": "Cmmm", "property": "electronic permittivity and Born charges", "method": {"name": "HSE06 perturbation theory, with the ions held, on the structure from r²SCAN", "program": "dft", "known_error": "In our tests of HSE06 on 19 crystals without moments, the electronic permittivity was typically 2% from the measured one, and at worst 35% too low."}, "notes": ["The indices and the reflectance, at normal incidence, hold well below the gap and above the vibrations, and the polarisability is by Clausius and Mossotti's relation. A single permittivity is a mean over directions, and the single index and the reflectance follow from the mean electronic permittivity. The principal indices are listed lowest first, and the birefringence is their spread.", "Tensors have x along a and y in the plane of a and b, and a Born tensor is that of the atom at its site's listed position, with a row for each direction of the field. An element's sites are numbered in the structure's order.", "The structure's stability wasn't tested in HSE06.", "The remaining notes are on the crystal's structure and ground state.", "In our tests on compounds of Rh, Ir, Pd, Pt or Au with oxygen or a halogen, the gap in r²SCAN was typically 30 to 50% narrower than HSE06's, which may itself be too wide."], "structure": {"cell": {"a": 5.951, "b": 8.487, "c": 3.001}, "sites": [["Mg", "4e", 0.25, 0.25, 0], ["Pd", "2c", 0.5, 0, 0.5], ["O", "4g", 0.2777, 0, 0], ["O", "4j", 0, 0.2635, 0.5]], "relaxed_in": "r²SCAN", "starting_structure": "a guess, made by putting other elements into another crystal's structure, and relaxing or resizing it with learned potentials"}, "values": {"electronic_permittivity": 4.43, "refractive_index": 2.1, "principal_refractive_indices": [1.8, 2.011, 2.45], "birefringence": 0.65, "reflectance_below_the_gap": 0.127, "electronic_polarisability_Å3_per_formula_unit": 9.65, "electronic_permittivity_tensor": [[3.24, 0, 0], [0, 4.04, 0], [0, 0, 6.0]], "born_charges_e": [{"site": "Mg", "mean": 2.0, "tensor": [[2.04, -0.87, 0], [-1.32, 1.97, 0], [0, 0, 1.99]]}, {"site": "Pd", "mean": 2.77, "tensor": [[1.11, 0, 0], [0, 2.13, 0], [0, 0, 5.07]]}, {"site": "O1", "mean": -1.73, "tensor": [[-1.18, 0, 0], [0, -0.91, 0], [0, 0, -3.08]]}, {"site": "O2", "mean": -1.66, "tensor": [[-1.41, 0, 0], [0, -2.12, 0], [0, 0, -1.44]]}]}, "ground_state": {"method": "r²SCAN", "program": "dft", "energy_above_hull_meV_per_atom": 0, "magnetic_order": "none"}, "run_times": {"this_property": ["HSE06 single point (7 atoms, 54 k-points): 7 s on 16 vCPUs (Intel Xeon).", "HSE06 DFPT permittivity and Born charges with their ground state (7 atoms, 54 k-points, further k-points of its own for the field's response): 35 s on 16 vCPUs (Intel Xeon).", "Together these used 11 vCPU-minutes."]}}